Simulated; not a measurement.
{"formula": "TlAlSiO4", "space_group": "Pnma", "property": "point defect", "of": {"defect": "Al vacancy"}, "method": {"name": "r²SCAN supercell at one k-point, searched from several starting structures in PBEsol, corrected for its size, and set against HSE06's band edges", "program": "VASP 6.6.1, with our DFT code for the band edges and the permittivity, and pydefect 0.10.1 for the correction"}, "notes": ["Charges from +3 to −3 were calculated, in a supercell of 56 atoms whose images lie 9.8 Å apart. There, at one mean-value k-point, away from Γ, VASP relaxed 47 defect structures with PBEsol, and then, with r²SCAN, the best at each charge that the defect held. A relaxation stops, often at its first step in the second functional, once it is predicted to gain under 4 meV more in the first or 8 meV in the second, and that gain is counted. One that runs out of steps may have up to 50 meV left. The size correction (after Kumagai and Oba) uses a static permittivity of 10 to 23 by axis.", "The band edges are HSE06's, by our DFT code, 4.8 eV apart. Aligned by the mean electrostatic potential, HSE06's valence-band top lies 0.66 eV below r²SCAN's, and its conduction-band bottom 0.21 eV above r²SCAN's, whose gap is 3.95 eV with the supercell's settings. These values leave out spin–orbit coupling, which narrows the ground state's gap by 0.22 eV. Unless it is said below, a deep level stays put while those edges move, so its depth changes by that edge's shift.", "The remaining notes are on the crystal's structure and ground state.", "The gap in r²SCAN is typically 20 to 30% too narrow, by our tests.", "With spin–orbit coupling a gap in r²SCAN is usually too narrow, so it needn't be nearer the real one than the gap without."], "caution": "Some of these results are doubtful; see the notes after them.", "structure": {"cell": {"a": 8.198, "b": 5.408, "c": 9.51}, "sites": [["Tl", "4c", 0.009, 0.25, 0.1834], ["Al", "4c", 0.3079, 0.25, 0.9124], ["Si", "4c", 0.2087, 0.25, 0.5731], ["O", "4c", 0.0148, 0.25, 0.562], ["O", "4c", 0.269, 0.25, 0.734], ["O", "8d", 0.2146, 0.5075, 0.9932]], "relaxed_in": "r²SCAN", "starting_structure": "a measured one from the Crystallography Open Database"}, "values": {"stable_charges": null, "transition_levels": null, "formation_energy_with_fermi_level_at_valence_band_top_eV": null, "formation_energy_with_fermi_level_in_mid_gap_eV": null}, "ground_state": {"method": "r²SCAN", "program": "our DFT code", "energy_above_hull_meV_per_atom": 0, "magnetic_order": "none"}, "notes_on_the_results": {"notes": ["The defect's levels aren't settled, since at a charge of +3, +2, +1, 0 and −2 the whole cell rearranged. Started from the same rearrangement, the perfect supercell gains nothing that matters in PBEsol, so the rearrangement is the defect's own, and reaches too far for this cell.", "The study goes on without counting those runs of the defect, so none of the numbers below is settled. That leaves no calculated state at a charge of +3 and +2, though one there may be stable. It may lie far lower, so any formation energy below may be far too high, and any charge beyond those that were calculated is a guess. As the Fermi level rises through the gap, the defect's charge goes from 0 to −1, then −3. (0/−1) isn't settled: at a charge of 0, a state that holds its hole may be missing. (−1/−3) lies 3.35 eV above the valence-band top and 1.48 eV below the conduction-band bottom. It takes more than one electron at once (negative U), and there the charge −2 lies 0.52 eV higher. It isn't known whether the defect can turn positive.", "At a charge of −3, one Tl atom nearby moves 1.3 Å towards the site, and then has 3 O at 2.39 to 2.84 Å, while one other Tl atom moves 1.3 Å towards the site. At a charge of −1, one Tl atom nearby moves 3.8 Å, into the empty site, and then has 4 O at 2.05 to 2.17 Å.", "Formation energy, not settled: 2.41 eV with the Fermi level in mid-gap (4.64 eV or less at the valence-band top and −2.96 eV at the conduction-band bottom), under the conditions of growth that favour the defect most, with a chemical potential, counted from the element at 0 K, of −6.93 eV for Al, in equilibrium with O₂ gas at 1000 K and 1 bar, solid Tl₆Si₂O₇ from the Materials Project and solid Tl₄Si₅O₁₂ from the Materials Project. Under the conditions that favour it least, it costs 3.34 eV more. Where the energy is below zero, the defect would form until it had moved the Fermi level.", "At a charge of +3, +2, +1, 0, −1, −2 and −3 at least one starting structure didn't settle, or rearranged the whole cell, and is left out. At a charge of −1 or above, the vacancy's holes can bond the anions around it in many ways. So further starting structures brought those anions together, or moved one towards the empty site. The most promising new structures, if any, were also relaxed in r²SCAN, and count where it finds them clearly lower. A still lower one isn't ruled out.", "These further numbers aren't settled. States at a charge of +3, +2, +1, 0 and −2 aren't counted, since the whole cell rearranged. If they are counted, then by r²SCAN's own states, at +3, +2, +1, 0, −1, −2 and −3, the metastable (0/−1) lies 1.01 eV above the valence-band top, (+1/−1) lies 1.12 eV above the valence-band top, the uncounted state at a charge of +3 misses being stable by 0.05 eV, the uncounted state at a charge of +2 misses being stable by 1.58 eV, the uncounted state at a charge of 0 misses being stable by 0.11 eV and the uncounted state at a charge of −2 misses being stable by 0.30 eV.", "At a charge of −1 it has in effect become Tl on Al's site beside a vacancy of Tl. No barrier to that change was calculated, so a plain vacancy may persist, with other levels. Only the nearest neighbours are listed, so longer bonds may be left out.", "The remaining notes are on the crystal's structure and ground state.", "The crystal's relaxation began in space group P2_1/c with 28 atoms in the primitive cell, and ended within 0.03 Å of the higher symmetry of space group Pnma.", "Learned potentials relaxed some other structures of this formula and put them higher, and DFT didn't calculate them, so one may still be lower."], "on_the_method": {"known_error": "This sort of defect wasn't checked systematically, but donors' levels deeper than 0.1 eV were 0.4 eV from measured ones on average, and anion vacancies' 0.6 eV; formation energies were 0.5 eV off for Schottky and Frenkel pairs, nearly all in halides, and a like calculation of neutral oxygen vacancies was 0.8 eV off."}}, "run_times": {"this_property": ["Our DFT code, r²SCAN single point (28 atoms, 24 k-points): 19 s on 4 vCPUs (Intel Xeon).", "Our DFT code, r²SCAN single point (28 atoms, 90 k-points): 19 s on 16 vCPUs (Intel Xeon).", "Our DFT code, HSE06 single point (28 atoms, 18 k-points): 2.0 min on 16 vCPUs (Intel Xeon).", "Our DFT code, r²SCAN single point with band energies (28 atoms, 54 k-points, bands at 4 k-points): 13 s on 16 vCPUs (Intel Xeon).", "Our DFT code, r²SCAN DFPT Γ-point phonons, permittivity and Born charges with their ground state (28 atoms, 24 k-points, further k-points of its own for the field's response): 62 s on 16 vCPUs (AMD EPYC).", "pydefect, finite-size charge corrections, 52 runs: 2 to 8 s each on 4 vCPUs, summing to 2.6 min.", "Its runs, timed or not, include those on the perfect crystal, and any on an element, but not those behind its hull of competing phases."]}}